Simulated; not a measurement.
{"formula": "YScAl", "space_group": "I4mm", "property": "magnetic ground state among collinear orders", "method": {"name": "r²SCAN", "program": "dft", "known_error": "On metals with no moment on V to Ni or in an f shell in our tests, it told rightly whether a magnet has a net moment or is an antiferromagnet in 4 of 7, gave moments to 7 of 18 that have no magnetic order, and made weak magnets' moments several times too large. Its competing phases and elements may have used any of our builds. Put on one zero, their energies agreed within 0.13 meV per atom in nine of ten, but about one magnetic run in fifty ended in another state."}, "caution": "Some of these results are doubtful; see the notes after them.", "structure": {"cell": {"a": 3.322, "c": 13.085}, "sites": [["Y", "2a", 0, 0, 0], ["Sc", "2a", 0, 0, 0.2991], ["Al", "2a", 0, 0, 0.6599]], "relaxed_in": "r²SCAN", "starting_structure": "a calculated one from the Alexandria database"}, "values": {"magnetic_order": "none", "kind_of_order_is_decided_in_this_method": false, "net_moment_μB_per_formula_unit": 0.0}, "ground_state": {"method": "r²SCAN", "program": "dft", "energy_above_hull_meV_per_atom": 84}, "notes_on_the_results": {"notes": ["A second start reached a lower form with another magnetic state, so the kind of order isn't decided.", "Started from a learned potential's guess instead, DFT relaxes the crystal into another form, with space group I4mm and 24.14 Å³ per atom, which is 19 meV per atom lower. That form is antiferromagnetic, with moments of up to 0.41 μB within atomic spheres.", "Another structure of this formula, one from Alexandria in space group Cmcm, lies 47 meV per atom below the crystal.", "No lower state came from starting with parallel or opposed spins."]}}